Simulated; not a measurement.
{"series": "On the (10-14) face of a dichloride of the CdCl₂ type, a metal atom takes 1 CH₃ in exchange for the surface's halide", "what_changes": "the compound", "about": "These values are gathered from the members' own records, and the series may have further members that aren't given here. A pair of members is compared in the methods that have both. The methods disagree on it if two put it in opposite orders, each by more than any stated margin, and it's otherwise too close to tell if one is within that margin. Signs are counted likewise. A percentage is null where the mean size is within the margin. Agreement between methods doesn't show that they're right.", "quantities": [{"quantity": "the energy to take up the last ligand from its acid, in eV", "methods_and_checks": ["A model of a step in thermal atomic layer etching. Materials and reagents are varied systematically, so this pair needn't be a known or workable etch. Each value is the energy of its equation's right side less the left, so a large positive one is a very unfavourable step. What isn't in square brackets is a gas. Each gas is the one written molecule, though some would condense or form dimers, as those of Al and Ga do strongly. Plane-wave PAW DFT, with no zero-point terms. Learned potentials proposed the structures, r²SCAN+rVV10 converged them, and any other method is a single point on those. RPBE has no dispersion term, so can put a state that dispersion binds, as it does a large adsorbed molecule, far too high. This sort missed our check against the temperatures at which chlorosilanes and TiCl₄ begin to etch fluoride powders, which tests only an order. Over 17 cases, the energy of an atom's whole removal from one flat face in r²SCAN+rVV10 put 28 of 38 like pairs (74%) in the measured order, where the mark was 75% and chance gives 50%. Those cases rest on seven slabs, and no other ligand or sort of surface was tested. With two or more ligands on the atom, one search alone can miss a far lower form. "], "members": [{"member": "CoCl₂", "note": "[surface] + CH₄ → [Co with 1 CH₃] + HCl. In r²SCAN+rVV10 another spin of the surface lies within 0.3 eV, which the other methods didn't calculate and may prefer. HSE06-D3(BJ) is less sure here.", "r²SCAN+rVV10": 2.53, "HSE06-D3(BJ)": 2.55, "rev-vdW-DF2": 2.34, "RPBE": 2.3, "ωB97M-V": 2.52}, {"member": "FeCl₂", "note": "[surface] + CH₄ → [Fe with 1 CH₃] + HCl. HSE06-D3(BJ), RPBE and rev-vdW-DF2 are less sure here. Its own record lists a doubt.", "r²SCAN+rVV10": 2.46, "HSE06-D3(BJ)": 2.45, "RPBE": 2.32}, {"member": "MgCl₂", "note": "[surface] + CH₄ → [Mg with 1 CH₃] + HCl.", "r²SCAN+rVV10": 2.84, "HSE06-D3(BJ)": 2.81, "rev-vdW-DF2": 2.71, "RPBE": 2.7, "ωB97M-V": 2.79}, {"member": "MnCl₂", "note": "[surface] + CH₄ → [Mn with 1 CH₃] + HCl.", "r²SCAN+rVV10": 2.71, "HSE06-D3(BJ)": 2.68, "rev-vdW-DF2": 2.59, "RPBE": 2.57, "ωB97M-V": 2.66}, {"member": "NiCl₂", "note": "[surface] + CH₄ → [Ni with 1 CH₃] + HCl. In r²SCAN+rVV10 another spin of the surface lies within 0.3 eV, which the other methods didn't calculate and may prefer. HSE06-D3(BJ), RPBE and rev-vdW-DF2 are less sure here.", "r²SCAN+rVV10": 2.54, "HSE06-D3(BJ)": 2.54, "rev-vdW-DF2": 2.16}]}, {"quantity": "the energy for the atom to leave with its ligands, in eV", "methods_and_checks": ["A model of a step in thermal atomic layer etching. Materials and reagents are varied systematically, so this pair needn't be a known or workable etch. Each value is the energy of its equation's right side less the left, so a large positive one is a very unfavourable step. What isn't in square brackets is a gas. Each gas is the one written molecule, though some would condense or form dimers, as those of Al and Ga do strongly. Plane-wave PAW DFT, with no zero-point terms. Learned potentials proposed the structures, r²SCAN+rVV10 converged them, and any other method is a single point on those. RPBE has no dispersion term, so can put a state that dispersion binds, as it does a large adsorbed molecule, far too high. This sort missed our check against the temperatures at which chlorosilanes and TiCl₄ begin to etch fluoride powders, which tests only an order. Over 17 cases, the energy of an atom's whole removal from one flat face in r²SCAN+rVV10 put 28 of 38 like pairs (74%) in the measured order, where the mark was 75% and chance gives 50%. Those cases rest on seven slabs, and no other ligand or sort of surface was tested. With two or more ligands on the atom, one search alone can miss a far lower form. "], "members": [{"member": "CoCl₂", "note": "[Co with 1 CH₃] → [vacancy] + CoCl(CH₃). In r²SCAN+rVV10 another spin of the surface lies within 0.3 eV, which the other methods didn't calculate and may prefer. HSE06-D3(BJ) is less sure here.", "r²SCAN+rVV10": 2.27, "HSE06-D3(BJ)": 2.39, "rev-vdW-DF2": 1.67, "RPBE": 0.43, "ωB97M-V": 2.51}, {"member": "FeCl₂", "note": "[Fe with 1 CH₃] → [vacancy] + FeCl(CH₃). HSE06-D3(BJ), RPBE and rev-vdW-DF2 are less sure here. Its own record lists a doubt.", "r²SCAN+rVV10": 1.97, "HSE06-D3(BJ)": 3.03, "rev-vdW-DF2": 1.1, "RPBE": -0.19}, {"member": "MgCl₂", "note": "[Mg with 1 CH₃] → [vacancy] + MgCl(CH₃).", "r²SCAN+rVV10": 2.8, "HSE06-D3(BJ)": 2.84, "rev-vdW-DF2": 2.45, "RPBE": 1.38, "ωB97M-V": 2.77}, {"member": "MnCl₂", "note": "[Mn with 1 CH₃] → [vacancy] + MnCl(CH₃).", "r²SCAN+rVV10": 2.2, "HSE06-D3(BJ)": 2.36, "rev-vdW-DF2": 1.75, "RPBE": 0.5, "ωB97M-V": 2.48}, {"member": "NiCl₂", "note": "[Ni with 1 CH₃] → [vacancy] + NiCl(CH₃). In r²SCAN+rVV10 another spin of the surface lies within 0.3 eV, which the other methods didn't calculate and may prefer. HSE06-D3(BJ), RPBE and rev-vdW-DF2 are less sure here.", "r²SCAN+rVV10": 2.75, "HSE06-D3(BJ)": 2.56, "rev-vdW-DF2": 2.43, "RPBE": 0.82}], "agreement": {"margin": 0.03, "all methods but RPBE": {"on_each_member's_sign": {"agree": 5, "disagree": 0}, "on_each_pair's_order": {"agree": 4, "disagree": 5, "too_close_to_tell": 1}}, "all methods": {"on_each_member's_sign": {"agree": 4, "disagree": 1}, "on_each_pair's_order": {"agree": 4, "disagree": 5, "too_close_to_tell": 1}}, "HSE06-D3(BJ) against r²SCAN+rVV10": {"on_each_member's_sign": {"agree": 5, "disagree": 0}, "on_each_pair's_order": {"agree": 5, "disagree": 4, "too_close_to_tell": 1}, "mean_difference": 0.238, "mean_absolute_difference_as_percent_of_the_mean_size": 13.1, "mean_absolute_difference_in_changes_between_members_as_percent_of_their_mean_size": 118.6}, "rev-vdW-DF2 against r²SCAN+rVV10": {"on_each_member's_sign": {"agree": 5, "disagree": 0}, "on_each_pair's_order": {"agree": 8, "disagree": 1, "too_close_to_tell": 1}, "mean_difference": -0.518, "mean_absolute_difference_as_percent_of_the_mean_size": 21.6, "mean_absolute_difference_in_changes_between_members_as_percent_of_their_mean_size": 61.1}, "ωB97M-V against r²SCAN+rVV10": {"on_each_member's_sign": {"agree": 3, "disagree": 0}, "on_each_pair's_order": {"agree": 2, "disagree": 0, "too_close_to_tell": 1}, "mean_difference": 0.163, "mean_absolute_difference_as_percent_of_the_mean_size": 7.6, "mean_absolute_difference_in_changes_between_members_as_percent_of_their_mean_size": 51.7}, "RPBE against r²SCAN+rVV10": {"on_each_member's_sign": {"agree": 4, "disagree": 1}, "on_each_pair's_order": {"agree": 9, "disagree": 1}, "mean_difference": -1.81, "mean_absolute_difference_as_percent_of_the_mean_size": 75.5, "mean_absolute_difference_in_changes_between_members_as_percent_of_their_mean_size": 77.4}}}, {"quantity": "the energy of the whole removal from this site, in eV", "methods_and_checks": ["A model of a step in thermal atomic layer etching. Materials and reagents are varied systematically, so this pair needn't be a known or workable etch. Each value is the energy of its equation's right side less the left, so a large positive one is a very unfavourable step. What isn't in square brackets is a gas. Each gas is the one written molecule, though some would condense or form dimers, as those of Al and Ga do strongly. Plane-wave PAW DFT, with no zero-point terms. Learned potentials proposed the structures, r²SCAN+rVV10 converged them, and any other method is a single point on those. RPBE has no dispersion term, so can put a state that dispersion binds, as it does a large adsorbed molecule, far too high. This sort missed our check against the temperatures at which chlorosilanes and TiCl₄ begin to etch fluoride powders, which tests only an order. Over 17 cases, the energy of an atom's whole removal from one flat face in r²SCAN+rVV10 put 28 of 38 like pairs (74%) in the measured order, where the mark was 75% and chance gives 50%. Those cases rest on seven slabs, and no other ligand or sort of surface was tested. With two or more ligands on the atom, one search alone can miss a far lower form. "], "members": [{"member": "CoCl₂", "note": "[surface] + CH₄ → [vacancy] + CoCl(CH₃) + HCl. HSE06-D3(BJ) is less sure here.", "r²SCAN+rVV10": 4.8, "HSE06-D3(BJ)": 4.94, "rev-vdW-DF2": 4.01, "RPBE": 2.74, "ωB97M-V": 5.03}, {"member": "FeCl₂", "note": "[surface] + CH₄ → [vacancy] + FeCl(CH₃) + HCl. HSE06-D3(BJ), RPBE and rev-vdW-DF2 are less sure here. Its own record lists a doubt.", "r²SCAN+rVV10": 4.43, "HSE06-D3(BJ)": 5.48, "rev-vdW-DF2": 3.47, "RPBE": 2.13}, {"member": "MgCl₂", "note": "[surface] + CH₄ → [vacancy] + MgCl(CH₃) + HCl.", "r²SCAN+rVV10": 5.64, "HSE06-D3(BJ)": 5.65, "rev-vdW-DF2": 5.16, "RPBE": 4.08, "ωB97M-V": 5.56}, {"member": "MnCl₂", "note": "[surface] + CH₄ → [vacancy] + MnCl(CH₃) + HCl.", "r²SCAN+rVV10": 4.9, "HSE06-D3(BJ)": 5.05, "rev-vdW-DF2": 4.33, "RPBE": 3.07, "ωB97M-V": 5.14}, {"member": "NiCl₂", "note": "[surface] + CH₄ → [vacancy] + NiCl(CH₃) + HCl. RPBE and rev-vdW-DF2 are less sure here.", "r²SCAN+rVV10": 5.29, "HSE06-D3(BJ)": 5.1, "rev-vdW-DF2": 4.59, "RPBE": 3.19, "ωB97M-V": 5.25}], "agreement": {"margin": 0.03, "all methods but RPBE": {"on_each_member's_sign": {"agree": 5, "disagree": 0}, "on_each_pair's_order": {"agree": 7, "disagree": 3}}, "all methods": {"on_each_member's_sign": {"agree": 5, "disagree": 0}, "on_each_pair's_order": {"agree": 7, "disagree": 3}}, "HSE06-D3(BJ) against r²SCAN+rVV10": {"on_each_member's_sign": {"agree": 5, "disagree": 0}, "on_each_pair's_order": {"agree": 7, "disagree": 3}, "mean_difference": 0.232, "mean_absolute_difference_as_percent_of_the_mean_size": 6.1, "mean_absolute_difference_in_changes_between_members_as_percent_of_their_mean_size": 90.0}, "rev-vdW-DF2 against r²SCAN+rVV10": {"on_each_member's_sign": {"agree": 5, "disagree": 0}, "on_each_pair's_order": {"agree": 10, "disagree": 0}, "mean_difference": -0.7, "mean_absolute_difference_as_percent_of_the_mean_size": 14.0, "mean_absolute_difference_in_changes_between_members_as_percent_of_their_mean_size": 40.5}, "ωB97M-V against r²SCAN+rVV10": {"on_each_member's_sign": {"agree": 4, "disagree": 0}, "on_each_pair's_order": {"agree": 6, "disagree": 0}, "mean_difference": 0.0875, "mean_absolute_difference_as_percent_of_the_mean_size": 2.9, "mean_absolute_difference_in_changes_between_members_as_percent_of_their_mean_size": 42.3}, "RPBE against r²SCAN+rVV10": {"on_each_member's_sign": {"agree": 5, "disagree": 0}, "on_each_pair's_order": {"agree": 10, "disagree": 0}, "mean_difference": -1.97, "mean_absolute_difference_as_percent_of_the_mean_size": 39.3, "mean_absolute_difference_in_changes_between_members_as_percent_of_their_mean_size": 60.1}}}, {"quantity": "the energy of the whole removal from the bulk crystal, in eV", "methods_and_checks": ["A model of a step in thermal atomic layer etching. Materials and reagents are varied systematically, so this pair needn't be a known or workable etch. Each value is the energy of its equation's right side less the left, so a large positive one is a very unfavourable step. What isn't in square brackets is a gas. Each gas is the one written molecule, though some would condense or form dimers, as those of Al and Ga do strongly. Plane-wave PAW DFT, with no zero-point terms. Learned potentials proposed the structures, r²SCAN+rVV10 converged them, and any other method is a single point on those. RPBE has no dispersion term, so can put a state that dispersion binds, as it does a large adsorbed molecule, far too high. This sort missed our check against the temperatures at which chlorosilanes and TiCl₄ begin to etch fluoride powders, which tests only an order. Over 17 cases, the energy of an atom's whole removal from one flat face in r²SCAN+rVV10 put 28 of 38 like pairs (74%) in the measured order, where the mark was 75% and chance gives 50%. Those cases rest on seven slabs, and no other ligand or sort of surface was tested. With two or more ligands on the atom, one search alone can miss a far lower form. "], "members": [{"member": "CoCl₂", "note": "[Co's share of the crystal] + CH₄ → CoCl(CH₃) + HCl.", "r²SCAN+rVV10": 4.26, "HSE06-D3(BJ)": 4.27, "rev-vdW-DF2": 3.78, "RPBE": 2.63, "ωB97M-V": 4.3}, {"member": "FeCl₂", "note": "[Fe's share of the crystal] + CH₄ → FeCl(CH₃) + HCl. Its own record lists a doubt.", "r²SCAN+rVV10": 4.18, "HSE06-D3(BJ)": 4.19, "rev-vdW-DF2": 3.84, "RPBE": 2.62}, {"member": "MgCl₂", "note": "[Mg's share of the crystal] + CH₄ → MgCl(CH₃) + HCl.", "r²SCAN+rVV10": 4.96, "HSE06-D3(BJ)": 4.96, "rev-vdW-DF2": 4.51, "RPBE": 3.62, "ωB97M-V": 4.87}, {"member": "MnCl₂", "note": "[Mn's share of the crystal] + CH₄ → MnCl(CH₃) + HCl.", "r²SCAN+rVV10": 4.39, "HSE06-D3(BJ)": 4.44, "rev-vdW-DF2": 3.92, "RPBE": 2.87, "ωB97M-V": 4.52}, {"member": "NiCl₂", "note": "[Ni's share of the crystal] + CH₄ → NiCl(CH₃) + HCl.", "r²SCAN+rVV10": 4.48, "HSE06-D3(BJ)": 4.36, "rev-vdW-DF2": 3.87, "RPBE": 2.69, "ωB97M-V": 4.4}], "agreement": {"margin": 0.03, "all methods but RPBE": {"on_each_member's_sign": {"agree": 5, "disagree": 0}, "on_each_pair's_order": {"agree": 7, "disagree": 2, "too_close_to_tell": 1}}, "all methods": {"on_each_member's_sign": {"agree": 5, "disagree": 0}, "on_each_pair's_order": {"agree": 7, "disagree": 2, "too_close_to_tell": 1}}, "HSE06-D3(BJ) against r²SCAN+rVV10": {"on_each_member's_sign": {"agree": 5, "disagree": 0}, "on_each_pair's_order": {"agree": 9, "disagree": 1}, "mean_difference": -0.01, "mean_absolute_difference_as_percent_of_the_mean_size": 0.9, "mean_absolute_difference_in_changes_between_members_as_percent_of_their_mean_size": 19.7}, "rev-vdW-DF2 against r²SCAN+rVV10": {"on_each_member's_sign": {"agree": 5, "disagree": 0}, "on_each_pair's_order": {"agree": 7, "disagree": 2, "too_close_to_tell": 1}, "mean_difference": -0.47, "mean_absolute_difference_as_percent_of_the_mean_size": 10.6, "mean_absolute_difference_in_changes_between_members_as_percent_of_their_mean_size": 32.0}, "ωB97M-V against r²SCAN+rVV10": {"on_each_member's_sign": {"agree": 4, "disagree": 0}, "on_each_pair's_order": {"agree": 5, "disagree": 1}, "mean_difference": 0.0, "mean_absolute_difference_as_percent_of_the_mean_size": 1.9, "mean_absolute_difference_in_changes_between_members_as_percent_of_their_mean_size": 35.6}, "RPBE against r²SCAN+rVV10": {"on_each_member's_sign": {"agree": 5, "disagree": 0}, "on_each_pair's_order": {"agree": 8, "disagree": 1, "too_close_to_tell": 1}, "mean_difference": -1.57, "mean_absolute_difference_as_percent_of_the_mean_size": 35.2, "mean_absolute_difference_in_changes_between_members_as_percent_of_their_mean_size": 56.7}}}]}